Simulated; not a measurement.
{"reaction": "Ga(SiH3)Cl2 → Ga(SiH3)Cl + Cl", "what": "Loss of Cl from dichloro(silyl)gallium as a radical, in the gas", "ligands": {"SiH3": "silyl"}, "about": "Each species is calculated as one uncharged molecule in vacuum, in its lowest form found, whatever its form in a real solid, liquid or vapour. Molecules are chosen to fill series, and some have never been made.", "series": ["Loss of Cl from M(SiH3)Cl2 as a radical, in the gas", "Loss of X from Ga(SiH3)X2 as a radical, in the gas", "Loss of Cl from GaCl2Z as a radical, in the gas"], "method": {"program": "The DFT code, in Gaussian basis sets, with all electrons and scalar relativity (X2C).", "structures": "Shapes, conformers and spins were searched with the learned potential OrbMol-v2. The lowest few of each spin were then relaxed in PBE0-D3(BJ), which also gave the harmonic vibrations. That used x2c-TZVPPall on C and H, and the energies' basis on other atoms.", "energies": "Single points on those structures, each with a search for lower electronic states, in x2c-TZVPPall (quadruple zeta from K on) with added diffuse functions, and with no counterpoise correction. Open shells are unrestricted, and so is a singlet where that lowers it. Each species has the spin that is lowest in ωB97M-V, which is the main method. ωB97M(2) is a double hybrid.", "CCSD(T)": "On restricted Hartree–Fock orbitals, in x2c-TZVPPall, plus MP2's change on going to x2c-QZVPPall with added diffuse functions. Hf to Hg instead have cc-pwCVTZ-PP and cc-pwCVQZ-PP, with core potentials. The valence is correlated, with any shells just under it, and the rest is frozen. It isn't extrapolated to a complete basis.", "thermal_terms": "An ideal gas at 1 bar, of rigid rotors with PBE0-D3(BJ)'s unscaled harmonic vibrations. The entropy of modes under about 100 cm⁻¹ is damped by Grimme's formula. Only one conformer counts, so entropies and free energies of floppy molecules are rough. All the methods share these terms, and the spin–orbit shift.", "charges_and_bond_orders": "Intrinsic charges and spin populations come from the DFT code's own form of intrinsic atomic orbitals, and bond orders are Wiberg–Mayer indices in similar orbitals.", "spin_orbit_coupling": "Only degenerate radicals' first-order lowering is counted, from their PBE0 orbitals, or for a free atom from the DFT code's built-in PBE atom."}, "check_against_measurements": "This reaction counts as unchecked, as the check had too few cases like it. On 36 measured main-group bond enthalpies (nearly all to H, halogens or alkyls, and none of them to Ga or In), ωB97M-V is off by a mean of 10 kJ/mol (3.1%), and passes the marks that were set beforehand.", "check_of_the_search": "Of 139 random reactions that were searched again, with 2.5 times the effort and other random starts, 0 of 263 species and 2 of 32 saddles came out over 4 kJ/mol lower. The largest fall in a barrier was 41 kJ/mol (13%). The reaction enthalpies moved by a mean of 0.1 kJ/mol (0.04%). That leaves out 1 whose repeat hadn't ended.", "products_less_reactants": {"enthalpy_at_298_K_kJ_per_mol": {"ωB97M-V": 416.0, "PBE0-D3(BJ)": 410.6, "r²SCAN-D4": 412.6, "ωB97M(2)": 419.9, "CCSD(T)": 416.4}, "agreement": "The 5 values agree on its sign. They span 9 kJ/mol, or 2% of ωB97M-V's.", "its_parts_kJ_per_mol": {"ωB97M-V electronic energy": 423.3, "spin–orbit shift": -3.7, "PBE0-D3(BJ) zero-point energy": -6.3, "heating to 298 K": 2.7}, "PBE0-D3(BJ)_entropy_at_298_K_J_per_mol_K": 142, "ωB97M-V_Gibbs_energy_at_1_bar_kJ_per_mol": {"298 K": 374, "500 K": 344, "700 K": 315}, "D3(BJ)_dispersion's_part_of_PBE0's_value_kJ_per_mol": 4.4}, "the_broken_bond_in_PBE0-D3(BJ)": {"ligand": "Cl", "distances_Å": {"Ga–Cl": 2.136}, "bond_order": 0.98, "relaxed_force_constant_N_per_m": 232, "ligand's_intrinsic_charge_e": -0.31, "ligand's_Bader_charge_e": -0.59, "electronic_energy_to_part_the_unrelaxed_fragments_kJ_per_mol": 424, "their_relaxation_afterwards_kJ_per_mol": {"the rest": -8, "the ligand": 0}}, "ceilings_on_the_rate": {"method": "A rough ceiling, as no path was searched: the equilibrium constant, times the rate at which the two products would rejoin if every collision of hard spheres 5 Å across did so, and at most kT/h. A barrier to rejoining, a change of spin or the need to line up makes the real rate lower, perhaps by powers of ten. It's the forward rate alone, in the high-pressure limit, so a small molecule at a reactor's pressure can be far slower, and a surface far faster. The rates aren't checked against measurements, and an error of 10 kJ/mol changes one 8-fold at 300 °C. The methods share their entropies, whose error can be tenfold too, and isn't in the spread.", "200 °C": {"log10_of_the_rate_per_s": {"ωB97M-V": -28.6, "PBE0-D3(BJ)": -28.0, "r²SCAN-D4": -28.2, "ωB97M(2)": -29.0, "CCSD(T)": -28.6}, "spread_across_methods_in_powers_of_ten": 1.0, "in_ωB97M-V": {"set_by": "the products' parting", "ΔH_kJ_per_mol": 416, "log10_of_the_prefactor_of_exp(−ΔH/RT)_per_s": 17.4}}, "300 °C": {"log10_of_the_rate_per_s": {"ωB97M-V": -20.6, "PBE0-D3(BJ)": -20.1, "r²SCAN-D4": -20.3, "ωB97M(2)": -20.9, "CCSD(T)": -20.6}, "spread_across_methods_in_powers_of_ten": 0.9, "in_ωB97M-V": {"set_by": "the products' parting", "ΔH_kJ_per_mol": 416, "log10_of_the_prefactor_of_exp(−ΔH/RT)_per_s": 17.3}}, "400 °C": {"log10_of_the_rate_per_s": {"ωB97M-V": -15.0, "PBE0-D3(BJ)": -14.5, "r²SCAN-D4": -14.7, "ωB97M(2)": -15.3, "CCSD(T)": -15.0}, "spread_across_methods_in_powers_of_ten": 0.7, "in_ωB97M-V": {"set_by": "the products' parting", "ΔH_kJ_per_mol": 416, "log10_of_the_prefactor_of_exp(−ΔH/RT)_per_s": 17.3}}}, "species": [{"species": "Ga(SiH3)Cl2", "name": "dichloro(silyl)gallium", "formula": "H3Cl2GaSi", "spin": "singlet", "starts_relaxed": {"by the learned potential": 24, "by DFT, until clearly higher": 3}, "in_PBE0-D3(BJ)": {"bonds_to_the_centre": [{"ligand": "SiH3", "count": 1, "distances_Å": {"Ga–Si": 2.382}, "bond_order": 0.93, "relaxed_force_constant_N_per_m": 146, "ligand's_intrinsic_charge_e": 0.01}, {"ligand": "Cl", "count": 2, "distances_Å": {"Ga–Cl": 2.135}, "bond_order": 0.99, "relaxed_force_constant_N_per_m": 233, "ligand's_intrinsic_charge_e": -0.31}], "angles_degrees": {"Cl–Ga–Cl": [113], "Cl–Ga–Si": [123, 124]}, "centre's_charge_e": {"intrinsic": 0.61, "Bader": 1.05}, "dipole_moment_D": 2.86, "highest_filled_level_eV": -8.44, "orbital_gap_eV": 6.4, "zero_point_energy_kJ_per_mol": 71.1, "entropy_at_298_K_J_per_mol_K": 367, "strongest_harmonic_infrared_bands_[cm⁻¹,km/mol]": [[423, 157], [843, 270], [932, 73], [2240, 54], [2249, 56]], "atoms_Å": "Ga 0.000 0.000 0.000; Si 0.712 -1.635 1.578; H 1.670 -0.981 2.503; H 1.387 -2.736 0.848; H -0.459 -2.146 2.328; Cl -1.921 0.931 0.023; Cl 1.253 0.701 -1.582"}}, {"species": "Ga(SiH3)Cl", "name": "chloro(silyl)gallium", "formula": "H3ClGaSi", "spin": "doublet", "⟨S²⟩_in_ωB97M-V": 0.755, "starts_relaxed": {"by the learned potential": 24, "by DFT, until clearly higher": 4}, "in_PBE0-D3(BJ)": {"bonds_to_the_centre": [{"ligand": "SiH3", "count": 1, "distances_Å": {"Ga–Si": 2.489}, "bond_order": 0.92, "relaxed_force_constant_N_per_m": 85, "ligand's_intrinsic_charge_e": 0.0}, {"ligand": "Cl", "count": 1, "distances_Å": {"Ga–Cl": 2.181}, "bond_order": 1.03, "relaxed_force_constant_N_per_m": 190, "ligand's_intrinsic_charge_e": -0.34}], "angles_degrees": {"Cl–Ga–Si": [112]}, "centre's_charge_e": {"intrinsic": 0.33, "Bader": 0.62}, "centre's_intrinsic_spin_population": 0.65, "dipole_moment_D": 2.4, "highest_filled_level_eV": -5.93, "orbital_gap_eV": 2.76, "zero_point_energy_kJ_per_mol": 64.7, "entropy_at_298_K_J_per_mol_K": 343, "strongest_harmonic_infrared_bands_[cm⁻¹,km/mol]": [[378, 89], [812, 300], [921, 38], [2200, 46], [2228, 138]], "atoms_Å": "Ga 0.000 0.000 0.000; Si -0.951 0.370 -2.271; H -1.227 1.816 -2.462; H 0.044 -0.089 -3.276; H -2.212 -0.405 -2.400; Cl 0.369 -2.114 0.388"}}, {"species": "Cl", "name": "chlorine atom", "formula": "Cl", "smiles": "[Cl]", "spin": "doublet", "⟨S²⟩_in_ωB97M-V": 0.752}], "run_times": ["search over shapes, conformers and spins, with the learned potential OrbMol-v2, 2 runs (6 to 7 atoms): 16 s each on 4 vCPUs (AMD EPYC).", "PBE0-D3(BJ) relaxations and vibrations, in the DFT code, 3 runs (1 to 7 atoms): 5 to 216 s each on 4 vCPUs (AMD EPYC, Intel Xeon).", "single points in four functionals, with PBE0's charges and bond orders, in the DFT code, 3 runs (1 to 7 atoms): 7 to 63 s each on 4 vCPUs (AMD EPYC, Intel Xeon).", "CCSD(T) in a triple-zeta basis, and MP2 in a quadruple-zeta one, in the DFT code, 2 runs (6 to 7 atoms): 25 to 61 s each on 8 vCPUs (AMD EPYC).", "CCSD(T) in a triple-zeta basis, and MP2 in a quadruple-zeta one, in the DFT code (1 atoms): 4 s on 4 vCPUs (AMD EPYC).", "PBE0-D3(BJ) single points of the two unrelaxed fragments, in the DFT code (6 atoms): 7 s on 4 vCPUs (AMD EPYC)."]}